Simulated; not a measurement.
{"formula": "Fe2Nb2O7", "space_group": "C2/m", "property": "band gap", "method": {"name": "HSE06, without phonons or spin–orbit coupling", "program": "dft", "known_error": "In our tests on 44 magnetic insulators of 3d metals, HSE06 missed the measured gap, mostly an edge of absorption, by 0.7 eV on average, and was usually too wide."}, "notes": ["Whether the gap is direct is judged in the zone of the magnetic cell, which is twice as large as the crystal's primitive cell and folds its bands.", "The remaining notes are on the crystal's structure and ground state.", "r²SCAN+U can choose the wrong magnetic order, or give one to a crystal that really has none."], "caution": "The crystal's structure or ground state is in some doubt; see the notes after the results.", "values": {"band_gap_eV": 2.43, "gap_type": "indirect, but nearly direct", "least_direct_gap_eV": 2.44, "sizes_of_the_largest_moments_within_atomic_spheres_μB": {"Fe": 3.46}}, "structure": {"cell": {"a": 6.61, "b": 8.908, "c": 5.254, "beta": 100.19}, "sites": [["Fe", "4g", 0, 0.3086, 0], ["Nb", "4i", 0.2572, 0, 0.3918], ["O", "2c", 0, 0, 0.5], ["O", "4i", 0.4336, 0, 0.7234], ["O", "8j", 0.2322, 0.1737, 0.1992]], "relaxed_in": "r²SCAN+U (U = 2.5 eV on Fe)", "starting_structure": "a calculated one from the Open Quantum Materials Database"}, "ground_state": {"method": "r²SCAN+U", "program": "dft", "energy_above_hull_meV_per_atom": 62, "band_gap_eV": 1.9, "magnetic_order": "antiferromagnetic"}, "notes_on_the_results": {"notes": ["The remaining notes are on the crystal's structure and ground state.", "The lowest calculated mixture of competing phases rests on the fitted energy of Fe, with which that metal's compounds are usually off by 0.1 eV for each of its atoms, and seldom by over 0.3. Alloys and other metal-rich compounds of Fe are left out in r²SCAN+U, and one of them might lower the mixture."]}, "run_times": {"this_property": ["HSE06 single point with band energies (22 atoms, 30 k-points, bands at 5 k-points, spin-polarised): 46 s on 16 vCPUs (AMD EPYC)."]}}